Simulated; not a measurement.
{"formula": "SrSO4", "space_group": "Pnma", "property": "surface energy and band edges", "of": {"face": "(2 1 0)", "termination": "O, with O at 0.39 Å and SrSO2 at 1.02 Å beneath it as cut"}, "method": {"name": "r²SCAN on a slab, with HSE06 for the band edges that are marked so", "program": "dft", "known_error": "In our tests on ten faces, ionisation energies were on average 0.4 eV off in HSE06 and 0.8 in r²SCAN, and up to 1.1 and 1.7 too low (MgO), and seven faces' affinities 0.3 and 0.4 eV off on average, and up to 0.9 and 1.2; the surface energy is untested."}, "notes": ["The band edges are the crystal's own, and leave out the face's states in the gap.", "The cut breaks 17.1 Sr–O (2.52 to 2.97 Å) bonds per nm², for the two new faces together.", "The slab is bare and stoichiometric. A learned potential (PET-OMat) chose its cut and starting positions, from which r²SCAN relaxed it, with its middle held. A reconstruction may have been missed.", "The remaining notes are on the crystal's structure and ground state.", "The gap in r²SCAN is typically 20 to 30% too narrow, by our tests."], "caution": "Some of these results are doubtful; see the notes after them.", "values": {"surface_energy_J_per_m2": 0.42, "ionisation_energy_eV": 8.12, "electron_affinity_eV": 1.14, "ionisation_energy_hse06_eV": 8.99, "electron_affinity_hse06_eV": 0.9, "gap_at_face_eV": 6.23, "filled_surface_states_above_valence_top_eV": 0.62, "empty_surface_states_below_conduction_bottom_eV": 0.13, "tensile_surface_stress_averaged_over_directions_N_per_m": 1.2, "outer_atoms_move_out_from_slab_middle_A": {"O": 0.22}}, "structure": {"cell": {"a": 8.361, "b": 5.353, "c": 6.883}, "sites": [["Sr", "4c", 0.1838, 0.25, 0.1572], ["S", "4c", 0.0629, 0.25, 0.6842], ["O", "4c", 0.1952, 0.25, 0.542], ["O", "4c", 0.4057, 0.25, 0.9095], ["O", "8d", 0.0781, 0.0249, 0.8104]], "relaxed_in": "r²SCAN", "starting_structure": "a measured one from the Crystallography Open Database", "slab": {"atoms": 144, "thickness_A": 19.8, "surface_cell": {"a": 6.88, "b": 13.58, "gamma": 90.0}}}, "ground_state": {"method": "r²SCAN", "program": "dft", "energy_above_hull_meV_per_atom": 0, "magnetic_order": "none"}, "notes_on_the_results": {"notes": ["Relaxing moves O atoms by up to 1.0 Å, so the values are of a face that has rearranged, and may no longer end as it was cut.", "The lowest of the face's empty states lies only 1.26 eV under the vacuum level, and so may reach well outside the face.", "The gap is wider than any in our tests, so the band edges may be off by more than in those."]}, "run_times": {"this_property": ["The learned potential PET-OMat, first guess at the structure, which DFT may not use (24 atoms): 13 s on 4 vCPUs (AMD EPYC).", "The learned potential PET-OMat, screening and relaxations of candidate slabs, 3 runs (at most 128 atoms): from 3.5 min (1 face) to 26 min (12 faces) on 16 vCPUs, summing to 37 min.", "r²SCAN relaxation in a fixed cell, 8 runs (cell with vacuum): from 22 s (48 atoms, 9 k-points, 6 steps) to 2.5 min (144 atoms, 6 k-points, 12 steps) on 16 vCPUs (AMD EPYC), summing to 7.2 min.", "r²SCAN single point, 10 runs (cell with vacuum): from 12 s (48 atoms, 6 k-points) to 57 s (144 atoms, 6 k-points) on 16 vCPUs (AMD EPYC), summing to 4.8 min.", "r²SCAN single point, 5 runs: from 11 s (24 atoms, 36 k-points) to 57 s (48 atoms, 12 k-points, cell with vacuum) on 4 vCPUs (AMD EPYC), summing to 2.3 min.", "r²SCAN single point with band energies, 4 runs (cell with vacuum): from 77 s (72 atoms, 12 k-points, bands at 22 k-points) to 2.1 min (144 atoms, 6 k-points, bands at 14 k-points) on 16 vCPUs (AMD EPYC), summing to 7.2 min.", "r²SCAN single point with band energies, 2 runs (24 atoms, bands at 1 k-point): 11 s (24 k-points) and 11 s (36 k-points) on 4 vCPUs (AMD EPYC).", "HSE06 single point with band energies (24 atoms, 24 k-points, bands at 3 k-points): 18 s on 16 vCPUs (AMD EPYC).", "HSE06 single point, 4 runs (cell with vacuum): from 65 s (48 atoms, 6 k-points) to 87 s (96 atoms, 2 k-points) on 16 vCPUs (AMD EPYC), summing to 4.9 min.", "Together these used 16 vCPU-hours.", "These runs were for 4 cuts of its faces together."]}}